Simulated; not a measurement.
{"formula": "Ag2GaBO4", "space_group": "I-4", "property": "electric field gradients and quadrupole couplings", "method": {"name": "r²SCAN", "program": "dft", "known_error": "In our tests on 74 crystals, 83 quadrupole couplings of various elements lay typically 10% from the measured ones, and within 25% four times in five, though small ones can be far off."}, "notes": ["The gradients are for atoms at rest. Vzz is the tensor's principal value of largest size. A coupling is the size of eQVzz/h, for the isotope's tabulated quadrupole moment Q (Stone, IAEA, INDC(NDS)-0833, 2021). A site's number counts its element's sites in the structure's order.", "The remaining notes are on the crystal's structure and ground state.", "r²SCAN puts Cu's and Ag's filled d levels too high, so such a compound's gap is typically 0.8 to 1.5 eV too narrow, and can close."], "structure": {"cell": {"a": 4.894, "c": 7.507}, "sites": [["Ag", "2a", 0, 0, 0], ["Ag", "2c", 0, 0.5, 0.25], ["Ga", "2b", 0, 0, 0.5], ["B", "2d", 0, 0.5, 0.75], ["O", "8g", 0.1277, 0.2842, 0.6385]], "relaxed_in": "r²SCAN", "starting_structure": "a calculated one from the Alexandria database"}, "values": {"sites": {"Ag1": {"Vzz_1e21_V_per_m2": 6.6, "asymmetry": 0.0}, "Ag2": {"Vzz_1e21_V_per_m2": 9.45, "asymmetry": 0.0}, "Ga": {"Vzz_1e21_V_per_m2": -0.127, "asymmetry": 0.0, "Vzz_axis": "along c", "isotope": "69Ga", "quadrupole_coupling_size_MHz": 0.527, "highest_NQR_line_MHz": 0.264}, "B": {"Vzz_1e21_V_per_m2": 0.008, "asymmetry": 0.0, "isotope": "11B", "quadrupole_coupling_size_MHz": 0.008, "highest_NQR_line_MHz": 0.004}, "O": {"Vzz_1e21_V_per_m2": 8.04, "asymmetry": 0.54, "isotope": "17O", "quadrupole_coupling_size_MHz": 4.98, "highest_NQR_line_MHz": 1.42}}}, "ground_state": {"method": "r²SCAN", "program": "dft", "energy_above_hull_meV_per_atom": 77, "magnetic_order": "none"}, "notes_on_the_results": {"notes": ["By Löwdin's projections, Ga's p orbital along the axis of Vzz holds 0.47 electrons, and the two across it 0.46 each on average. These counts move charge from anions to cations, so they compare only between sites with like neighbours, and to about 0.03 electron. In our tests an imbalance of under 0.2 electron followed the gradient poorly."]}, "run_times": {"this_property": ["r²SCAN single point with electric field gradients (8 atoms, 432 k-points): 10 s on 4 vCPUs (AMD EPYC).", "r²SCAN single point (8 atoms, 432 k-points): 13 s on 4 vCPUs (AMD EPYC).", "Together these used 92 vCPU-seconds."]}}